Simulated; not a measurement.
{"formula": "FeNi2Ir", "space_group": "Pmmn", "property": "optical response and colour of a metal", "method": {"name": "r²SCAN", "program": "dft", "known_error": "In our tests on 21 metals, its reflectance near 633 nm missed the measured one by 4 percentage points in the median, but by 19 to 28 in copper, TiN and AuAl₂, and in an earlier test by 38 in VN."}, "notes": ["The spectrum is that of independent particles, without local fields or spin–orbit coupling. The free electrons' damping isn't calculated, but taken as 0.1 eV. The transitions between bands are smeared by 0.1 eV, and their lifetimes, which would smooth peaks and dips, are left out.", "A reflectance is a flat surface's at normal incidence, and the colour is that of its mirror reflection in daylight. They and ε are means over polarisations. The film is free-standing and has that mean ε, and the sunlight is AM1.5G. The sphere is far smaller than the wavelength, and a value for a range is a mean over photon energy.", "These are the figures of the magnetic order that is given, and can change much with that order. The plasma energy and colour can be far off if the moments are false.", "The lowest plasmon is taken as the first energy at which ε₁ rises through zero with an ε₂ under 2, or under 5 if that zero is sharp.", "The remaining notes are on the crystal's structure and ground state.", "r²SCAN puts the magnetic metals Cr, Fe and Co too low in energy beside many of their compounds, so one that has been made can seem unstable, most of all where that element is among its competing phases.", "The magnetic orders were compared without spin–orbit coupling, which is strong on Ir, and can change which is lowest.", "r²SCAN can give a metal moments that are too large, or that the real one lacks, and can choose the wrong order."], "structure": {"origin_choice": 2, "cell": {"a": 4.163, "b": 5.13, "c": 4.48}, "sites": [["Fe", "2a", 0.25, 0.25, 0.1696], ["Ni", "4e", 0.25, 0.0016, 0.6603], ["Ir", "2b", 0.25, 0.75, 0.1684]], "relaxed_in": "r²SCAN", "starting_structure": "a calculated one from the Alexandria database"}, "values": {"unscreened_plasma_energy_of_free_electrons_eV": 4.34, "polarisation_of_plasmon_and_onset": "none, as they are those of the mean ε", "lowest_plasmon_eV": null, "interband_onset_eV": null, "reflectance_percent": {"450 nm": 67, "550 nm": 66, "633 nm": 63, "650 nm": 63}, "permittivity_at_633_nm": {"ε1": 1.3, "ε2": 39}, "interband_ε2": {"0.5 eV": 47, "0.75 eV": 60, "1 eV": 48, "1.25 eV": 44, "1.5 eV": 41, "2 eV": 39, "3 eV": 19, "5 eV": 6.3}, "colour_CIELAB": {"L*": 85, "a*": -1, "b*": -1, "C*": 1}, "sunlight_absorbed_by_an_opaque_piece_percent": 35, "daylight_through_a_10_nm_film_percent": 11, "width_of_hyperbolic_range_eV": 0.0, "absorption_of_a_small_sphere_in_water_um2_per_um3": {"400 to 700 nm": 8.9, "700 to 1350 nm": 3.2}, "mean_interband_ε2_from_800_to_2500_nm": 49}, "ground_state": {"method": "r²SCAN", "program": "dft", "energy_above_hull_meV_per_atom": 25, "magnetic_order": "ferromagnetic"}, "notes_on_the_results": {"notes": ["The free electrons' plasma energy is 4.34 eV (4.4 along a, 4.3 along b and 4.3 along c). The mean ε₁ first rises through zero at 0.59 eV, but with an ε₂ of 59 that is too damped to count as a plasmon. The mean ε has no plasmon up to 24 eV.", "Up to 8 eV, the mean ε₂ of the transitions between bands has a local peak of 60 at 0.8 eV. It is already over 1 at 0.3 eV, the lowest energy that is looked at, so no onset is given.", "The absorption of a small sphere of it in water has no strong, clear peak between 0.5 and 5 eV, but rises to 83 μm² per μm³ by 5 eV. The sphere's plasmon needs ε₁ near −3.5 and a small ε₂.", "From 1.24 eV to 1.72 eV, ε₁ is negative for one polarisation and positive for another, and that is the widest of several such stretches. But to count as hyperbolic it has to be larger in size than ε₂ in both, and no such range is 0.05 eV wide. Within that stretch it comes nearest at 1.48 eV, where ε is −2.5 + 41i along a, −0.12 + 40i along b and 16 + 44i along c."]}, "run_times": {"this_property": ["r²SCAN single point with independent-particle optics (8 atoms, 896 k-points, 448-point k-mesh for the optics, 148 bands, k·p interpolation between the k-points, spin-polarised): 79 s on 16 vCPUs (Intel Xeon)."]}}